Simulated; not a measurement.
{"formula": "Cs2PaF7", "space_group": "C2/c", "property": "lattice thermal conductivity", "of": {"temperature_K": 300}, "method": {"name": "the phonons' Boltzmann equation with three-phonon, four-phonon and isotope scattering, and wave-like tunnelling between branches, on forces from r²SCAN", "program": "The DFT code, phono3py 4.13 and FourPhonon 1.3, with our own scripts for the force constants", "known_error": "In our tests near 300 K, some in PBEsol, crystals that were too anharmonic for this method or had imaginary modes came out at 0.3 to 4 times the measured value."}, "notes": ["An element's sites are numbered in the order in which the structure lists them.", "Pa is taken as one isotope, and the defects that radioactive decay leaves in a real crystal, which lower its conductivity, are left out.", "Wavevectors q are in the reciprocal axes of the conventional cell.", "The vibrations are calculated without spin–orbit coupling, which can shift them with such heavy atoms.", "The remaining notes are on the crystal's structure and ground state.", "Few compounds of Pa have been made, so a missing competing phase is likelier than usual.", "Where empty 5f levels set the gap, that in r²SCAN can be far narrower than a hybrid functional's, and we haven't tested it against measurement.", "With spin–orbit coupling a gap in r²SCAN is usually too narrow, so it needn't be nearer the real one than the gap without."], "caution": "Some of these results are doubtful; see the notes after them.", "structure": {"cell": {"a": 14.459, "b": 7.305, "c": 8.3, "beta": 122.63}, "sites": [["Cs", "8f", 0.1703, 0.0122, 0.1197], ["Pa", "4e", 0, 0.4693, 0.25], ["F", "4e", 0, 0.1653, 0.25], ["F", "8f", 0.0688, 0.3778, 0.0752], ["F", "8f", 0.1052, 0.3002, 0.7882], ["F", "8f", 0.1626, 0.38, 0.4725]], "relaxed_in": "r²SCAN", "starting_structure": "a measured one from the Crystallography Open Database"}, "values": {"conductivity_W_per_m_K": null}, "ground_state": {"method": "r²SCAN", "program": "dft", "energy_above_hull_meV_per_atom": 0, "magnetic_order": "none"}, "notes_on_the_results": {"notes": ["The conductivity isn't settled, since at 300 K the calculated widths of its phonons are on average 8.5% of their frequencies, and we trust this perturbation theory only up to 8%. The fitted force constants give no imaginary phonon.", "The solution itself came to 0.61 W/(m K), as a mean over directions. That and the figures below may be far off, and count as no values. In our tests, crystals that were too anharmonic mostly came out at 0.4 to 0.9 times their measured conductivities, but CuI at 4 times. The force constants were fitted to the forces in 70 randomly displaced supercells, with Born charges found by perturbation theory with r²SCAN.", "By direction, the solution came to 0.65 W/(m K) along a, 0.46 along b and 0.85 along c, and its principal values are 0.46, 0.53 and 0.85. The lowest lies along b.", "The heat capacity is 2.01 MJ/(m³ K). In displacements as large as classical thermal motion's, the cubic forces are 21% of the harmonic ones. The strongest bonds set that figure, which says little of a loosely held atom. Over all the modes, most of which carry little heat, the phonons' widths are on average 8.5% of their frequencies. Four-phonon collisions make 24% of the scattering of those that carry the heat.", "Half of the heat is carried by phonons below 44 cm⁻¹, and nine tenths below 448, in a spectrum that reaches 538. Half is carried by free paths of over 1.9 nm, in modes that hold 2.3% of the heat capacity. Half is carried by phonons that are faster than 1.5 km/s, and half by those that live longer than 1.4 ps. These medians follow whichever modes still carry the heat, so more scattering can raise them.", "By frequency, in steps of 50 cm⁻¹ from zero, the shares of the heat are 53, 12, 5, 3, 3, 1, 1, 3, 10 and 9%. By branch, counted from the lowest at each wavevector, the first 6 carry 14, 19, 17, 2, 2 and 1%, and the other 54 together 46%.", "These are the 8 modes with the largest shares of the heat on this mesh of 294 wavevectors, each with its number of equivalent wavevectors, its frequency, speed and lifetime, and their joint share: branch 3 at q = (1/3, 0, 0), ×2, 27 cm⁻¹, 2.7 km/s, 13 ps, 4.2%; branch 3 at q = (0, 1/7, 0), ×2, 21 cm⁻¹, 3.1 km/s, 8.5 ps, 3.1%; branch 3 at q = (0, 0, 1/7), ×2, 21 cm⁻¹, 3.0 km/s, 4.9 ps, 1.7%; branch 2 at q = (0, 1/7, 0), ×2, 10 cm⁻¹, 1.5 km/s, 20 ps, 1.7%; branch 3 at q = (0, 1/7, 1/7), ×4, 27 cm⁻¹, 2.7 km/s, 3.4 ps, 1.7%; branch 3 at q = (1/3, 0, −1/7), ×2, 26 cm⁻¹, 3.0 km/s, 3.8 ps, 1.6%; branch 2 at q = (1/3, 0, −1/7), ×2, 14 cm⁻¹, 1.7 km/s, 11 ps, 1.5%; branch 3 at q = (1/3, 1/7, −1/7), ×4, 30 cm⁻¹, 2.5 km/s, 3.0 ps, 1.4%. The modes nearest Γ also stand for the longer waves that the mesh misses, so their shares, and those of the lowest frequencies, depend on the mesh. The four-phonon rates are sampled at random, so the lifetime and share of a mode that is scattered mostly that way can be far off.", "It would be 21% higher without four-phonon scattering, the same with one isotope of each element, and the same by relaxation times, which treat every collision as resisting the flow. Tunnelling between modes gives 44% of it, or 0.27 W/(m K), which is left out of the shares of the heat above. Our own correction for the longest sound waves, which phono3py's mesh samples poorly, gives 6% of the conductivity. In grains of 100 nm, whose walls scatter every phonon, it is 0.59 W/(m K), or 97% as much. That includes 0.27 W/(m K) of tunnelling, which was calculated again with the walls' scattering added to the modes' widths. Of the heat in those grains, tunnelling aside, half is carried below 50 cm⁻¹ and nine tenths below 449, and the lowest three branches carry 46%. With tunnelling, the conductivity within such a grain is 0.63 W/(m K) along a, 0.44 along b and 0.83 along c. Tunnelling isn't calculated again for the mean values without four-phonon scattering and with one isotope of each element, but is held at 0.27 W/(m K).", "By the fitted force constants, the lowest optical mode at Γ is 42 cm⁻¹, with 50% of its kinetic energy on Cs and 49% on F (14% on F2 and 13% on F4); and the lowest mode of the waves that double the cell, at the zone-boundary point q = (1, 0, 0), is 19 cm⁻¹, with 62% of its kinetic energy on F (20% on F2 and 17% on F3) and 29% on Cs. Under 40 cm⁻¹ the fit can be off by tens of cm⁻¹, and can hide a weak instability. A mode can be low because its atoms are heavy, so these shares needn't show which atom is held most loosely.", "At 300 K its phonons are strongly damped. Heat then also shifts their frequencies, which is left out, and can change the value by a third or more.", "In its harmonic spectrum, by frozen waves, a mode at Γ or on the zone's boundary is too soft, beside the calculation's noise, to be sure of its frequency or that it's real."]}, "run_times": {"this_property": ["Drawing of randomly displaced supercells: 3 s on 4 vCPUs (AMD EPYC).", "r²SCAN single point, 18 runs: from 17 s (60 atoms, 2 k-points) to 32 s (80 atoms, 2 k-points) on 4 vCPUs (AMD EPYC), summing to 7.8 min.", "r²SCAN single point, 56 runs: from 8 s (60 atoms, 4 k-points) to 36 s (100 atoms, 2×2×2 k-mesh) on 16 vCPUs (AMD EPYC), summing to 13 min.", "r²SCAN DFPT permittivity and Born charges with their ground state (20 atoms, 30 k-points): 2.5 min on 16 vCPUs (AMD EPYC).", "phono3py and FourPhonon, phonon Boltzmann transport with three-phonon scattering and randomly sampled four-phonon processes, after a fit of force constants to given forces (20 atoms, 294 three-phonon q-points): 6.2 min on 16 vCPUs (AMD EPYC).", "Together these used 6.3 vCPU-hours."]}}